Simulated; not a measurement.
{"title": "CHF₃ breaking its C–F bond, on bare GaN(10-10)", "sort": "an etchant's dissociation", "process": "chemical etching, by neutral molecules or atoms in a vacuum, with no ions, light or solvent", "equation": "the surface + CHF₃(g) → CF₂ (near the surface, with no covalent bond to it) + F (on 1 Ga) + H (on 1 N)", "notation": "A star marks an atom that is bound to the rest of the solid, a dot a dangling bond, and (g) one molecule or atom in the gas.", "surface": "bare GaN(10-10).", "molecules": ["CHF₃, trifluoromethane"], "series": [{"series": "A molecule breaks one of its bonds on a bare surface (the surface: bare GaN(10-10))", "what_changes": "the etchant", "here": "CHF₃"}, {"series": "A molecule breaks one of its bonds on a bare surface (the etchant: CHF₃)", "what_changes": "the surface and its site", "here": "bare GaN(10-10)"}], "method": {"slab": "The slab was cut from the bulk crystal, with 4 bilayers and a bare, relaxed back. The lowest 2 are held. For this record DFT relaxed all but the 48 held atoms of the slab's 96 (Ga₄₈N₄₈), in a periodic cell of 10.85 by 10.35 Å at 118° (0.99 nm²) that is 25 Å high. The cell's sides and the held atoms' places were set beforehand, with our DFT code, another plane-wave PAW code.", "dft": "Plane-wave PAW DFT in VASP 6.6.1, with a cutoff of 500 eV, the Γ point alone, Gaussian smearing of 0.01 eV and a dipole correction. Each gas is one molecule in a box, at the same cutoff. The PAW datasets are VASP's C_GW_new, F_GW_new, Ga_d, H_GW and N_GW_new, whose projectors are applied in real space on slabs. Structures were converged on r²SCAN+rVV10's own forces, to 0.03 eV/Å unless a doubt says otherwise, by our optimiser, in which a learned potential only chooses the next point. Each energy is then a single point from a fresh start, with its total moment held at a whole number. Where a closed shell on a slab had orbitals that polarise easily, or a narrow gap, a start with opposed moments was tried too, and a triplet if that won, if the gap was narrow or, in r²SCAN+rVV10, if one atom had filled and empty levels close together. A molecule with a small gap was tried at other total moments. Other methods began from r²SCAN+rVV10's moments, and on a slab kept an open shell's total. The lowest state is given, and that search can miss a lower one. The values in HSE06-D3(BJ), rev-vdW-DF2 and RPBE are such single points on r²SCAN+rVV10's structures, and not those methods' own minima or saddles. RPBE has no dispersion term, so can put a state that dispersion binds, as it does a large adsorbed molecule, far too high. The values on a finer k-mesh are single points on the same structures. Short launches in RPBE start each run, seed its spins, and print the charges of r²SCAN+rVV10's orbitals, which they then hold still. Their energies and forces, of which VASP can warn, aren't used. HSE06's exact exchange is on VASP's coarser grid (PRECFOCK = Fast), which by an estimate puts about 1% of such cases off by 0.02 to 0.05 eV, or over 10% of a small value.", "search": "Paths were searched with the potential PET-MAD (PET-MAD-S 1.6, learned from r²SCAN without spin), with D3(BJ) added. From 3 choices of reacting atoms it relaxed 112 poses with the bonds half made, tried to climb from 17 of them to saddles, and drove the bonds from 10 other starts, and found 10 paths, repeats included. 2 of the lowest paths were then tried in DFT. The record gives one that runs downhill from the gas if there is one, and otherwise the lowest, preferring those without side reactions. Each saddle has a negative curvature in DFT, and was followed down on both sides. A lower path, or another reaction altogether, may exist. Any barrier between the gas and the path's start wasn't searched for in DFT. Beside those counts, a second search from 40 new starts, with another learned potential, offered DFT no further path. The lowest product was sought from poses of the whole gas, and then by 210 relaxations in another learned potential, with the fragments set down at random sites or as in like cases' products. DFT relaxed 2 of the forms that those searches gave. The times that are listed leave out those searches' runs on the potentials.", "zero_point_terms": "They are harmonic, from the vibrations of 13 atoms at and around the reacting bonds, with all the others held. DFT's are from central differences of 0.03 Å, which soften the turning of an X–H, so that a free H₂'s or HF's reads up to about 200i cm⁻¹. "}, "known_errors": ["This sort of step hasn't been checked against measurements. Where 17 saddles from the same search were set against experiments, mostly for small molecules on silicon and metals, r²SCAN+rVV10's energy from the gas was off by 0.38 eV on average (70% of their mean size), and too low in 16. These checks, and any counts of repeated searches, are from calculations in our DFT code, another code. The quickest 26 of 28 steps that were searched afresh in both codes had the same sort of outcome, though in one a search found only a part of the path. Their r²SCAN+rVV10 barriers and other energies differed by a mean 0.018 eV (under 2%), and by at most 0.05 eV but for two reaction energies (0.13 and 0.28 eV), whose searches probably found different products. The other 2 weren't compared.", "In a random 44 steps with a whole barrier, a harder search from another seed moved that by a mean 0.04 eV (3%), and lowered no highest saddle by over 0.05 eV, but in two it found only a barrier 0.3 or 0.5 eV (5 or 48%) higher. Of eight with a partial or stray path, it lowered one by 1.05 eV (75% of those barriers' mean). Of 11 with no barrier, it gave a saddle in one. ", "Energies are electronic ones, extrapolated to no smearing, with no zero-point, thermal or entropy terms and no spin–orbit coupling. They hold for this slab and coverage, and the slab's size wasn't varied for this case.", "The usual search tries only some starts, at nearby pairs of sites, so for a dissociation it can miss a much easier route, such as an attack from another side or by a farther atom."], "doubts": ["Some of these results are doubtful; see the notes after them."], "reacting_bonds": {"mechanism_searched": "One C–F bond parts. The halves were drawn towards open atoms of the surface, but are free to end anywhere, or to part further.", "site_and_mechanism": "with F drawn to Ga and C to N", "bonds_to_break": ["F99–C97"], "pairs_that_the_search_drew_together": ["Ga85–F99", "N92–C97"]}, "outcome": "One saddle was found on the path. At its highest saddle the molecule is also losing an H, so that isn't the saddle of the named bond's plain splitting. The lowest product found with no other bond of the gas parted is CHF₂ (on 1 Ga and 1 N) + F (on 1 Ga).", "values": [{"quantity": "barrier", "definition": "The energy of the saddle less that of the adsorbed complex. The path itself starts 0.08 eV above the latter, and no barrier between those two was calculated.", "eV": {"r²SCAN+rVV10": 0.69, "HSE06-D3(BJ)": 0.75, "rev-vdW-DF2": 0.62, "RPBE": 0.57, "r²SCAN+rVV10 on a finer k-mesh": 0.7}, "agreement": "The slab's 3 methods with dispersion span 0.13 eV, or 19% of r²SCAN+rVV10's value.", "zero_point_term_to_add_eV": {"r²SCAN+rVV10": -0.19}}, {"quantity": "saddle's energy from the gas", "definition": "The energy of the saddle less that of the reactants apart. It's negative where the saddle lies below the gas's level.", "eV": {"r²SCAN+rVV10": 0.09, "HSE06-D3(BJ)": 0.26, "rev-vdW-DF2": 0.19, "RPBE": 0.67, "r²SCAN+rVV10 on a finer k-mesh": 0.11}, "agreement": "The slab's 3 methods with dispersion agree on the sign, and span 0.17 eV. RPBE, without dispersion, has the same sign as r²SCAN+rVV10.", "zero_point_term_to_add_eV": {"r²SCAN+rVV10": -0.17}}, {"quantity": "reverse barrier", "definition": "The energy of the saddle less that of the path's end.", "eV": {"r²SCAN+rVV10": 0.26, "HSE06-D3(BJ)": 0.32, "rev-vdW-DF2": 0.24, "RPBE": 0.39, "r²SCAN+rVV10 on a finer k-mesh": 0.27}, "agreement": "The slab's 3 methods with dispersion span 0.08 eV, or 31% of r²SCAN+rVV10's value.", "zero_point_term_to_add_eV": {"r²SCAN+rVV10": -0.09}}, {"quantity": "largest rise", "definition": "Each method's own largest rise from one state to a later one, between the reactants and the products, among the states that it calculated. In r²SCAN+rVV10 it's from the adsorbed complex to the saddle.", "eV": {"r²SCAN+rVV10": 0.69, "HSE06-D3(BJ)": 0.75, "rev-vdW-DF2": 0.62, "RPBE": 0.67, "r²SCAN+rVV10 on a finer k-mesh": 0.7}, "agreement": "The slab's 3 methods with dispersion span 0.13 eV, or 19% of r²SCAN+rVV10's value.", "zero_point_term_to_add_eV": {"r²SCAN+rVV10": -0.19}}, {"quantity": "adsorption energy", "definition": "The energy of the adsorbed complex less that of the reactants apart. It's negative where the gas binds, before it reacts. Only places near the reacting sites were searched.", "eV": {"r²SCAN+rVV10": -0.6, "HSE06-D3(BJ)": -0.48, "rev-vdW-DF2": -0.43, "RPBE": 0.09, "r²SCAN+rVV10 on a finer k-mesh": -0.59}, "agreement": "The slab's 3 methods with dispersion agree on the sign, and span 0.17 eV, or 28% of r²SCAN+rVV10's value. RPBE, without dispersion, has the opposite sign to r²SCAN+rVV10.", "zero_point_term_to_add_eV": {"r²SCAN+rVV10": 0.02}}, {"quantity": "reaction energy", "definition": "The energy of the path's end less that of the reactants apart. It's negative where the step releases energy. The product is the minimum in which this path ends, and may not be the lowest.", "eV": {"r²SCAN+rVV10": -0.17, "HSE06-D3(BJ)": -0.06, "rev-vdW-DF2": -0.06, "RPBE": 0.28, "r²SCAN+rVV10 on a finer k-mesh": -0.16}, "agreement": "The slab's 3 methods with dispersion agree on the sign, and span 0.11 eV, or 65% of r²SCAN+rVV10's value. RPBE, without dispersion, has the opposite sign to r²SCAN+rVV10.", "zero_point_term_to_add_eV": {"r²SCAN+rVV10": -0.08}}, {"quantity": "reaction energy to the lowest product found", "definition": "The energy of the same bond's splitting, to the lowest product of a separate search over sites and conformers, which a learned potential proposed and DFT relaxed. No path to that product was calculated. This case's series take this value. In it C97 is bonded to H98, F101, N91 and F100; F99 is bonded to Ga85.", "eV": {"r²SCAN+rVV10": -3.04, "HSE06-D3(BJ)": -2.81, "rev-vdW-DF2": -2.73, "RPBE": -1.96, "r²SCAN+rVV10 on a finer k-mesh": -3.02}, "agreement": "The slab's 3 methods with dispersion agree on the sign, and span 0.31 eV, or 10% of r²SCAN+rVV10's value. RPBE, without dispersion, has the same sign as r²SCAN+rVV10."}], "rate_constants": {"about": "log₁₀ of rates in s⁻¹ over one saddle at one site, by harmonic transition-state theory. Each takes its method's energies, and r²SCAN+rVV10's quantum vibrations of the atoms that the zero-point terms cover, with those under 50 cm⁻¹ raised to that. The spread is that of the methods with dispersion. It isn't the whole error, since tunnelling, other paths, anharmonic motion and the other atoms' entropy are left out. None is given where a barrier is too low for the theory, or from a molecule that the method binds by under 3kT. They haven't been checked against measurements, and aren't rates of growth or etching.", "tables": [{"of": "From the gas over the saddle. It's for a free site and an ideal gas at 1 Torr, and holds while adsorbed molecules mostly desorb again. None is given where they would mostly fill the site.", "rates": [{"celsius": 25, "log10_per_second": {"r²SCAN+rVV10": 2.5, "HSE06-D3(BJ)": -0.4, "rev-vdW-DF2": 0.8, "RPBE": -7.2}, "spread_in_decades": 2.9}, {"celsius": 250, "log10_per_second": {"r²SCAN+rVV10": 2.4, "HSE06-D3(BJ)": 0.7, "rev-vdW-DF2": 1.5, "RPBE": -3.1}, "spread_in_decades": 1.7}, {"celsius": 600, "log10_per_second": {"r²SCAN+rVV10": 2.6, "HSE06-D3(BJ)": 1.6, "rev-vdW-DF2": 2.1, "RPBE": -0.7}, "spread_in_decades": 1.0}]}, {"of": "From the adsorbed complex over the saddle. The molecule can desorb instead, so this doesn't rank gases by how readily they react.", "rates": [{"celsius": 25, "log10_per_second": {"r²SCAN+rVV10": 3.9, "HSE06-D3(BJ)": 3.0, "rev-vdW-DF2": 5.2, "RPBE": null}, "spread_in_decades": 2.2}, {"celsius": 250, "log10_per_second": {"r²SCAN+rVV10": 7.8, "HSE06-D3(BJ)": 7.2, "rev-vdW-DF2": 8.5, "RPBE": null}, "spread_in_decades": 1.3}, {"celsius": 600, "log10_per_second": {"r²SCAN+rVV10": 9.9, "HSE06-D3(BJ)": 9.6, "rev-vdW-DF2": 10.3, "RPBE": null}, "spread_in_decades": 0.7}]}, {"of": "Backwards from the path's end over the saddle.", "rates": [{"celsius": 25, "log10_per_second": {"r²SCAN+rVV10": 9.0, "HSE06-D3(BJ)": 8.0, "rev-vdW-DF2": 9.3, "RPBE": 6.8}, "spread_in_decades": 1.3}, {"celsius": 250, "log10_per_second": {"r²SCAN+rVV10": 10.2, "HSE06-D3(BJ)": 9.6, "rev-vdW-DF2": 10.4, "RPBE": 9.0}, "spread_in_decades": 0.8}, {"celsius": 600, "log10_per_second": {"r²SCAN+rVV10": 10.9, "HSE06-D3(BJ)": 10.5, "rev-vdW-DF2": 11.0, "RPBE": 10.2}, "spread_in_decades": 0.5}]}]}, "states": {"about": "All of these are r²SCAN+rVV10's, unless a key names another method. An atom's number is its place in the cell, and a bonded neighbour is any atom within about 1.3 times the sum of the covalent radii, which at a saddle can be a mere contact. Energies count from the surface before the step, with any arriving gas far away. An imaginary wavenumber is from DFT's curvature along a direction that the optimiser's model gave, so its size is roughly a lower limit. Stiff vibrations are the harmonic ones above 1300 cm⁻¹, of the atoms around the reacting bonds alone. A slab's gap and edges are those of the whole thin slab at its k-points, surface states and underside included, so they aren't the material's own. Where a molecule has no bound empty level, its LUMO is a state of its box. The dipole is the whole cell's, and is positive where its positive end is on top. Bader's charges are from VASP's smooth valence density, in basins that critic2 found, and in tests lay up to 0.23 e from those of our DFT code (about 6% of Si's, and 10% of H's). ", "in_order": [{"state": "the surface before the step", "is": "a minimum", "bonded_neighbours_Å": {"Ga85": "N91 1.81, N79 1.90, N81 1.90", "N92": "Ga86 1.81, Ga75 1.89, Ga73 1.89"}, "bader_charges_e": {"Ga85": 1.5, "N92": -1.53}, "gap_eV": {"r²SCAN+rVV10": 1.92, "HSE06-D3(BJ)": 2.82}, "band_edges_from_the_vacuum_eV": {"r²SCAN+rVV10": {"highest_filled": -5.88, "lowest_empty": -3.96}, "HSE06-D3(BJ)": {"highest_filled": -6.32, "lowest_empty": -3.5}}, "dipole_e_Å": -0.02}, {"state": "the arriving gas", "is": "a molecule of CHF₃", "lengths_Å": {"F99–C97": 1.34}, "stiff_vibrations_per_cm": [1368, 1372, 3106], "bonded_neighbours_Å": {"C97": "H98 1.09, F99 1.34, F101 1.34, F100 1.34", "F99": "C97 1.34"}, "bader_charges_e": {"C97": 1.88, "F99": -0.67}, "homo_lumo_gap_eV": {"r²SCAN+rVV10": 9.81, "HSE06-D3(BJ)": 10.62}}, {"state": "the adsorbed complex", "is": "a minimum off the path, the lowest that was found with the gas whole, which may lie at another site", "energy_eV": -0.6, "lengths_Å": {"F99–C97": 1.32, "F101–Ga88": 2.44, "F100–Ga86": 2.57}, "stiff_vibrations_per_cm": [1409, 3124], "bonded_neighbours_Å": {"Ga86": "N92 1.82, N82 1.90, N80 1.90", "Ga88": "N94 1.82, N84 1.90, N82 1.90", "C97": "H98 1.09, F99 1.32, F100 1.36, F101 1.37", "F99": "C97 1.32", "F100": "C97 1.36", "F101": "C97 1.37"}, "bader_charges_e": {"Ga86": 1.55, "Ga88": 1.56, "C97": 1.76, "F99": -0.66, "F100": -0.68, "F101": -0.68, "sum over the atoms from the gas": -0.03}, "gap_eV": {"r²SCAN+rVV10": 1.95, "HSE06-D3(BJ)": 2.86}, "dipole_e_Å": 0.04}, {"state": "the path's start", "is": "a minimum", "energy_eV": -0.52, "lengths_Å": {"F99–C97": 1.4, "Ga85–F99": 2.28, "N92–C97": 3.11}}, {"state": "the saddle", "is": "a saddle", "energy_eV": 0.09, "lengths_Å": {"F99–C97": 1.73, "Ga85–F99": 1.93, "N92–C97": 2.69}, "imaginary_wavenumber_per_cm": 765, "stiff_vibrations_per_cm": [1411, 1421], "bonded_neighbours_Å": {"Ga85": "N91 1.84, N81 1.95, N79 1.95, F99 1.93", "N92": "H98 1.24, Ga86 1.85, Ga73 1.94, Ga75 1.94", "C97": "F100 1.32, F101 1.32, F99 1.73", "F99": "C97 1.73, Ga85 1.93"}, "bader_charges_e": {"Ga85": 1.69, "N92": -1.54, "C97": 1.4, "F99": -0.66, "sum over the atoms from the gas": -0.16}, "gap_eV": {"r²SCAN+rVV10": 1.85, "HSE06-D3(BJ)": 2.74}, "dipole_e_Å": -0.17, "other_bonds_since_the_reactants": "N92–H98 formed, and C97–H98 parted"}, {"state": "the path's end", "is": "a minimum", "energy_eV": -0.17, "lengths_Å": {"F99–C97": 2.33, "Ga85–F99": 1.82, "N92–C97": 3.1}, "stiff_vibrations_per_cm": [3150], "bonded_neighbours_Å": {"Ga85": "F99 1.82, N91 1.86, N81 1.97, N79 1.97", "N92": "H98 1.04, Ga86 1.88, Ga75 1.96, Ga73 1.96", "C97": "F100 1.30, F101 1.30", "F99": "Ga85 1.82"}, "bader_charges_e": {"Ga85": 1.72, "N92": -1.54, "C97": 1.36, "F99": -0.76, "sum over the atoms from the gas": -0.24}, "gap_eV": {"r²SCAN+rVV10": 1.74, "HSE06-D3(BJ)": 2.64}, "dipole_e_Å": -0.14, "other_bonds_since_the_reactants": "N92–H98 formed, and C97–H98 parted"}]}, "structures": {"about": "Positions in Å of the reacting groups and the atoms that hold them, with the vacuum along +z. The minima and saddles are r²SCAN+rVV10's. The slab is periodic in its plane, so two bonded atoms may be printed a cell apart.", "the path's start": "Ga73 -2.47 4.54 14.33; Ga75 0.32 6.06 14.33; N79 -3.39 6.25 14.26; N81 -0.61 7.76 14.26; Ga85 -2.39 7.72 14.96; Ga86 0.08 3.17 14.88; N91 -3.25 9.31 15.15; N92 -0.77 4.75 15.16; C97 -1.45 6.15 17.86; H98 -1.05 5.43 17.12; F99 -2.05 7.20 17.14; F100 -0.51 6.72 18.61; F101 -2.39 5.65 18.64", "the saddle": "Ga73 -2.49 4.54 14.30; Ga75 0.34 6.08 14.30; N79 -3.37 6.26 14.26; N81 -0.62 7.76 14.26; Ga85 -2.37 7.70 15.10; Ga86 0.11 3.12 14.87; N91 -3.25 9.32 15.14; N92 -0.76 4.73 15.15; C97 -1.32 5.72 17.58; H98 -0.97 5.10 16.32; F99 -2.06 7.13 16.91; F100 -0.44 6.32 18.36; F101 -2.32 5.33 18.35", "the path's end": "Ga73 -2.54 4.55 14.30; Ga75 0.34 6.11 14.30; N79 -3.39 6.27 14.25; N81 -0.63 7.77 14.25; Ga85 -2.37 7.69 15.17; Ga86 0.13 3.07 14.87; N91 -3.26 9.32 15.15; N92 -0.76 4.71 15.12; C97 -1.10 5.25 18.15; H98 -0.88 4.93 16.12; F99 -1.96 6.94 16.78; F100 -0.40 6.11 18.83; F101 -2.23 5.14 18.79"}, "notes_on_the_results": {"doubts": ["By the path's end, C97–H98 parted too. The search didn't ask for that, and the energies include it."]}, "run_times": ["search for the step's paths with the learned potential PET-MAD and D3(BJ) (101 atoms): 1,715 s on 16 vCPUs (AMD EPYC).", "starts for a second search with the learned potential PET-MAD and D3(BJ) (101 atoms): 348 s on 8 vCPUs (AMD EPYC).", "searches for saddles and their ends with a learned potential, and not DFT (101 atoms): 183 s on one shared H100.", "r²SCAN+rVV10 relaxation in VASP, with the learned potential PET-MAD choosing the steps (96 atoms): 570 s on 16 vCPUs (AMD EPYC).", "r²SCAN+rVV10 single point in VASP, after a rough start in RPBE, 14 runs (96 to 101 atoms): 276 to 738 s each on 32 vCPUs (AMD EPYC, Intel Xeon).", "r²SCAN+rVV10 relaxation of a molecule in VASP, with the learned potential PET-MAD choosing the steps (5 atoms): 305 s on 8 vCPUs (AMD EPYC).", "r²SCAN+rVV10 single point of a molecule in VASP, after a rough start in RPBE, 2 runs (5 atoms): 37 to 122 s each on 8 vCPUs (AMD EPYC).", "r²SCAN+rVV10 search for saddles and their ends in VASP, with the learned potential PET-MAD choosing the steps (101 atoms): 18,671 s on 32 vCPUs (AMD EPYC).", "r²SCAN+rVV10 relaxation in VASP, with the learned potential PET-MAD choosing the steps, 5 runs (101 atoms): 290 to 1,496 s each on 32 vCPUs (AMD EPYC, Intel Xeon).", "rev-vdW-DF2 single point in VASP, after a rough start in RPBE, 5 runs (96 to 101 atoms): 264 to 582 s each on 16 vCPUs (AMD EPYC, Intel Xeon).", "RPBE single point in VASP, after a rough start in RPBE, 5 runs (96 to 101 atoms): 151 to 314 s each on 16 vCPUs (AMD EPYC, Intel Xeon).", "HSE06-D3(BJ) single point in VASP, after a rough start in RPBE, 5 runs (96 to 101 atoms): 460 to 847 s each on 32 vCPUs (AMD EPYC, Intel Xeon).", "rev-vdW-DF2 single point of a molecule in VASP, after a rough start in RPBE (5 atoms): 44 s on 8 vCPUs (Intel Xeon).", "RPBE single point of a molecule in VASP, after a rough start in RPBE (5 atoms): 19 s on 8 vCPUs (Intel Xeon).", "HSE06-D3(BJ) single point of a molecule in VASP, after a rough start in RPBE (5 atoms): 35 s on 8 vCPUs (Intel Xeon).", "r²SCAN+rVV10 force constants by finite differences in VASP, 4 runs (96 to 101 atoms): 3,549 to 9,391 s each on 32 vCPUs (AMD EPYC).", "r²SCAN+rVV10 force constants by finite differences in VASP (5 atoms): 660 s on 8 vCPUs (AMD EPYC)."]}